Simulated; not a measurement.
{"formula": "RbAgSbCl6", "space_group": "P312", "property": "altermagnetism and spin splitting", "method": {"name": "r²SCAN+rVV10", "program": "dft", "known_error": "Its classing of a given order agreed with a second analysis for all 137 antiferromagnets in our tests, so it is as sure as the calculated order and structure."}, "notes": ["These values belong to the calculated collinear order, which may well not be the real one, and another order would have others.", "The values leave out spin–orbit coupling.", "The remaining notes are on the crystal's structure and ground state.", "r²SCAN+rVV10 can choose the wrong magnetic order, or give one to a crystal that really has none."], "caution": "The crystal's structure or ground state is in some doubt; see the notes after the results.", "structure": {"cell": {"a": 6.876, "c": 6.913}, "sites": [["Rb", "1a", 0, 0, 0], ["Ag", "1d", "1/3", "2/3", 0.5], ["Sb", "1f", "2/3", "1/3", 0.5], ["Cl", "6l", 0.381, 0.0221, 0.713]], "relaxed_in": "r²SCAN+rVV10", "starting_structure": "a calculated one from the Alexandria database"}, "values": {"is_altermagnet": false, "largest_spin_moment_within_a_sphere_μB": 0.19}, "ground_state": {"method": "r²SCAN+rVV10", "program": "dft", "energy_above_hull_meV_per_atom": 91, "magnetic_order": "antiferromagnetic", "kind_of_order_is_decided_in_this_method": false}, "notes_on_the_results": {"notes": ["In the calculated order, spins are parallel out to 4.04 Å, and opposed in all of the Cl–Cl pairs at 4.35 Å and in none at 4.41 Å. The real crystal's pattern can be another.", "It isn't an altermagnet, since a translation takes one spin's atoms to the other's, which makes the two spins' bands the same at every k-point. None of the orders that were searched is one.", "The remaining notes are on the crystal's structure and ground state.", "The magnetic order is undecided, since the lowest states are too close to rank with confidence.", "The gap depends on the order: in r²SCAN+rVV10 and on the same k-points, another state, with a net moment of 1.0 μB per formula unit, has a gap that is 0.26 eV narrower.", "In r²SCAN+rVV10, a gap as narrow as this crystal's is often half the real one, or less."]}}